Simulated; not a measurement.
{"formula": "La2Au4Zn5", "space_group": "Fmmm", "property": "plasma frequency and Fermi velocity", "method": {"name": "r²SCAN", "program": "The DFT code and BoltzTraP2 26.3.1", "known_error": "In our tests on 28 metals, its plasma frequencies missed the measured ones by 13% in the median and were mostly too high, most of all in the magnets Fe and FeSn, at 1.7 and 2.6 times the measured."}, "notes": ["BoltzTraP2 interpolated the bands from 1151 irreducible k-points. The sums over the Fermi surface are at 300 K, without spin–orbit coupling. The plasma frequency is Drude's, unscreened. All electrons are taken to have one mean free path λ, which isn't calculated. Correlations that make electrons heavier are left out."], "structure": {"cell": {"a": 5.537, "b": 9.553, "c": 16.741}, "sites": [["La", "8i", 0, 0, 0.3634], ["Au", "16m", 0, 0.1569, 0.1301], ["Zn", "4a", 0, 0, 0], ["Zn", "8e", 0.25, 0.25, 0], ["Zn", "8f", 0.25, 0.25, 0.25]], "relaxed_in": "r²SCAN", "starting_structure": "a calculated one from the Alexandria database"}, "values": {"plasma_frequency_eV": 3.43, "rms_fermi_velocity_1e5_m_per_s": 4.92, "resistivity_times_mean_free_path_1e-16_ohm_m2": 22.5, "lowest_plasma_frequency_eV": 2.77, "highest_plasma_frequency_eV": 3.99, "resistivity_times_mean_free_path_along_best_axis_1e-16_ohm_m2": 17.2, "resistivity_times_mean_free_path_along_worst_axis_1e-16_ohm_m2": 34.8}, "ground_state": {"method": "r²SCAN", "program": "dft", "energy_above_hull_meV_per_atom": 11, "magnetic_order": "none"}, "notes_on_the_results": {"notes": ["The plasma frequency is 3.99 eV along b, 3.43 along a and 2.77 along c, with a root mean square of 3.43. On their own k-mesh, these sums have 0.37 states per eV and atom at the Fermi level.", "The resistivity times λ is 17.2 × 10⁻¹⁶ Ω m² along b, 21.6 along a and 34.8 along c, with a harmonic mean of 22.5."]}, "run_times": {"this_property": ["r²SCAN single point with band energies, 7 runs (11 atoms, 192 k-points): from 14 s (bands at 176 k-points) to 43 s (bands at 1,151 k-points) on 16 vCPUs (AMD EPYC), summing to 2.8 min.", "BoltzTraP2, band interpolation and Boltzmann transport, 4 runs (11 atoms, 5 bands): from 4 s (72 irreducible k-points) to 10 s (1,151 irreducible k-points) on 4 vCPUs (AMD EPYC), summing to 25 s.", "Together these used 46 vCPU-minutes."]}}